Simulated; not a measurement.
{"series": "Si3H8* → SiH3SiHSiH3* + H* on CsCl-type RuSi(110)", "what_changes": "the layer that covers the face", "about": "These values are gathered from the members' own records, and the series may have further members that aren't given here. A pair of members is compared in the methods that have both. The methods disagree on it if two put it in opposite orders, each by more than any stated margin, and it's otherwise too close to tell if one is within that margin. Signs are counted likewise. A percentage is null where the mean size is within the margin. Agreement between methods doesn't show that they're right.", "quantities": [{"quantity": "the top above the free molecule, in eV", "methods_and_checks": ["Plane-wave PAW DFT. rev-vdW-DF2 made the structures and vibrations, from starts that learned potentials proposed, and r²SCAN+rVV10, optB88-vdW and RPBE are single points on those structures. optB88-vdW is close kin to rev-vdW-DF2, so their agreement shows little. RPBE has no dispersion, so it binds large fragments too weakly, to the slab and to each other. A star marks what is adsorbed. Energies are electronic, with no zero-point energy unless they say so. PET-MAD ran with D3 dispersion. A covered cell keeps its whole layer, and no barrier to getting through that is counted. Against 15 barriers of small molecules on Ru, Rh, Ir and NiAl, derived from measurements (three are those of functionals that match molecular beams, one of them RPBE), the mean absolute error was 0.41 eV (46% of the mean size) in rev-vdW-DF2, 0.50 (55%) in r²SCAN+rVV10, 0.35 (39%) in optB88-vdW and 0.16 (18%) in RPBE. On average rev-vdW-DF2 put the 7 from the gas 0.56 eV (77%) too low, the 5 splittings on the surface 0.29 eV (31%) too low and the 3 recombinations 0.28 eV (22%) too high. In rev-vdW-DF2, 29 differences between them of over 0.2 eV (0.87 on average) were 58% off, and 86% had the right sign. So rev-vdW-DF2 missed our pass mark (0.2 eV and 25%, with differences under 50% off and 85% right in sign). RPBE met it. Trends between faces are barely tested. No measured case had a halogen, a precursor or a large ligand, or was on Mo or a silicide. That check is of clean faces. Among spectators only two values were checked, water's binding among O on Ru and CO's barrier to burning among O on Rh (with 0.44 of a layer, against the measured 0.5), and the mean absolute error was 0.18 eV (20% of the mean size) in rev-vdW-DF2, 0.33 (37%) in r²SCAN+rVV10, 0.18 (21%) in optB88-vdW and 0.27 (30%) in RPBE. These are too few for a pass."], "members": [{"member": "none", "rev-vdW-DF2": -3.2, "r²SCAN+rVV10": -3.55, "optB88-vdW": -2.88, "RPBE": -1.65}, {"member": "dmbd*, 2 in the cell, or 1.2 a nm² (dmbd is 2,3-dimethylbutadiene, C6H10)", "note": "Its own record lists doubts.", "rev-vdW-DF2": -2.92, "r²SCAN+rVV10": -3.25, "optB88-vdW": -2.58, "RPBE": -1.2}, {"member": "tmm*, 2 in the cell, or 2.1 a nm² (tmm is trimethylenemethane, C4H6)", "note": "Its own record lists doubts.", "rev-vdW-DF2": -2.3, "r²SCAN+rVV10": -2.44, "optB88-vdW": -2.14, "RPBE": -0.62}, {"member": "PF3*, 3 in the cell, or 3.1 a nm²", "note": "Its own record lists doubts.", "rev-vdW-DF2": -1.66, "r²SCAN+rVV10": -1.93, "optB88-vdW": -1.37, "RPBE": 0.18}, {"member": "CO*, 6 in the cell, or 6.2 a nm²", "note": "Its own record lists doubts.", "rev-vdW-DF2": -0.36, "r²SCAN+rVV10": -0.53, "optB88-vdW": -0.26, "RPBE": 1.38}, {"member": "Cl*, 7 in the cell, or 7.2 a nm²", "note": "Its own record lists doubts.", "rev-vdW-DF2": -1.24, "r²SCAN+rVV10": -1.16, "optB88-vdW": -1.21, "RPBE": 0.78}, {"member": "O*, 12 in the cell, or 12.3 a nm²", "note": "Its own record lists doubts. ", "r²SCAN+rVV10": 0.05, "optB88-vdW": -0.01, "RPBE": 1.39}, {"member": "Si*, 14 in the cell, or 14.4 a nm²", "note": "Its own record lists doubts.", "rev-vdW-DF2": 0.08, "r²SCAN+rVV10": 0.16, "optB88-vdW": 0.03, "RPBE": 0.96}]}]}